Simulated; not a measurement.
{"formula": "NbN", "space_group": "Fm-3m", "property": "dilute substitutional solute", "of": {"solute": "Rh"}, "method": {"name": "r²SCAN supercell, relaxed in a fixed cell and corrected for its strain", "program": "dft", "known_error": "In pure non-magnetic metals, plain r²SCAN missed 22 measured heats of solution by 0.13 eV on average and up to 0.5, 32 changes of volume by 0.6 Å³ and up to 3.8, with transition metals' the worst, and 18 bindings with a vacancy by 0.07 eV and up to 0.2, and all three heats at saturation were 0.3 to 0.7 eV too high; no compound was checked."}, "notes": ["One atom of Rh took the place of one of N or Nb in a supercell of 54 atoms that repeats every 9.4 Å, and the atoms were relaxed in the fixed cell. Each of two unlike sites was calculated.", "No site between the atoms was calculated. Each relaxation kept its starting symmetry, so a lower form with less would have been missed. Zero-point motion and the entropy of vibrations are left out.", "The remaining notes are on the crystal's structure and ground state.", "A real form can lie above another if it is made at high pressure or temperature. DFT can also misrank two forms, as r²SCAN puts rutile above anatase, and hcp Co above bcc."], "caution": "Some of these results are doubtful; see the notes after them.", "values": {"replaces": "N", "heat_of_solution_from_its_element_eV": 2.67, "chemical_potential_of_the_replaced_atom_for_that_heat_from_its_element_eV": -1.78, "heat_of_solution_at_saturation_eV": 3.21, "change_of_volume_Å3_per_solute_atom": 13.2, "strongest_binding_with_a_neighbouring_vacancy_eV": null}, "structure": {"cell": {"a": 4.411}, "sites": [["Nb", "4a", 0, 0, 0], ["N", "4b", 0.5, 0.5, 0.5]], "relaxed_in": "r²SCAN", "starting_structure": "a measured one from the Crystallography Open Database"}, "ground_state": {"method": "r²SCAN", "program": "dft", "energy_above_hull_meV_per_atom": 231, "magnetic_order": "none"}, "notes_on_the_results": {"notes": ["With a vacancy of N at 3.12 Å, a check fails. The crystal itself has a lower form, into which the defect lets it relax. With the atom put back, the supercell of 54 atoms relaxes to 26 meV per atom under the crystal, or 1.39 eV in all. There Nb has moved furthest, by 0.23 Å, and to within 0.1 Å the space group is Imm2. The electrons or holes that it frees crowd the bands of so small a supercell, which can make its energy far too high. So any figure below for the binding energy is only as calculated, and doesn't count as a value.", "Its heat of solution on N is 2.67 eV, counted from fcc Rh (space group Fm-3m). That is for the growth of the host that favours the solute most, with a chemical potential, counted from the element at 0 K, of −1.78 eV for N, in equilibrium with solid Nb₂N from the Materials Project. It would be 3.05 eV on Nb, in the growth that favours each. At saturation the heat on N is 3.21 eV, with chemical potentials, counted from the elements at 0 K, of −0.55 eV for Rh and −1.78 eV for N, in equilibrium with solid Nb₂N from the Materials Project and solid NbRh₃ from the Materials Project. The higher that is, the less dissolves. The host lies 128 meV per atom above its competing phases, which set the chemical potentials. Its own atoms' are on average that much higher, and one element's may be several times that, which would shift the heats.", "Relaxing moves the nearest atoms: 6 Nb by 0.24 Å outwards on average. By the cell's stress and the host's bulk modulus, each atom of Rh would swell the crystal by 13.2 Å³, or 123% of a mean atom's volume. For the fixed cell's strain, 0.20 eV has been taken off its energy there. For so large a misfit, larger cells changed the heats by up to 0.2 eV in our tests. The Rh has next to no moment.", "Its binding energy with a vacancy of N at 3.12 Å is −1.20 eV, so they repel. There the Rh, which is on N, moves 0.34 Å towards the empty site. That is counted from the solute and the vacancy in cells of their own, with every cell corrected for its strain. A lone vacancy takes −1.14 eV on N and −0.74 eV on Nb, in the growth for which the heat of solution is given.", "With a vacancy of Nb at 2.21 Å, the Rh moves over half way into the empty site, and the cell lies 0.76 eV under the two apart. That can part into other defects than those two, so it isn't counted as a binding, though it may be bound.", "The remaining notes are on the crystal's structure and ground state.", "The crystal lies 231 meV per atom above another structure of this formula, one built by analogy with a form of TaN, in space group P-62m.", "Another structure of this formula, one from the Materials Project in space group P-6m2, lies 225 meV per atom below the crystal."]}, "run_times": {"this_property": ["Choice of a supercell: 3 s on 16 vCPUs (AMD EPYC).", "r²SCAN single point, 5 runs: from 5 s (2 atoms, 18×18×18 k-mesh) to 57 s (53 atoms, 6×6×6 k-mesh) on 4 vCPUs, summing to 1.8 min.", "r²SCAN single point, 14 runs: from 15 s (53 atoms, 3×3×3 k-mesh, spin-polarised) to 89 s (54 atoms, 6×6×6 k-mesh) on 16 vCPUs (AMD EPYC), summing to 9.1 min.", "r²SCAN relaxation in a fixed cell, 10 runs (3×3×3 k-mesh): from 10 s (54 atoms, 6 steps) to 64 s (53 atoms, 16 steps) on 16 vCPUs, summing to 4.6 min.", "r²SCAN relaxation in a fixed cell (53 atoms, 3×3×3 k-mesh, 8 steps): 3 s on one H100 GPU.", "r²SCAN relaxation in a fixed cell (54 atoms, 3×3×3 k-mesh, 4 steps): 23 s on 4 vCPUs (AMD EPYC 9R45).", "Together these used 3.8 vCPU-hours and 3 s of an H100.", "Its runs, timed or not, include those on the perfect crystal, but not any shared ones behind its elements' energies and its competing phases."]}}